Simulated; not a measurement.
{"formula": "VRh5In4", "space_group": "P4/mmm", "property": "magnetic ground state among collinear orders", "method": {"name": "r²SCAN", "program": "dft", "known_error": "On metals of V to Ni other than oxides and halides in our tests, it told rightly whether a magnet has a net moment or is an antiferromagnet in 82 of 96, made strong magnets' net moments 14% too large on average, and gave moments to 13 of 22 that have no magnetic order. Its competing phases and elements may have used any of our builds. Put on one zero, their energies agreed within 0.13 meV per atom in nine of ten, but about one magnetic run in fifty ended in another state."}, "notes": ["The moments are spins alone, and a site's is that within a sphere whose radius is about 0.4 of its atom's shortest bond.", "Plain r²SCAN's moments in the antiferromagnetic metals that we tested were about right where the measured ones are large, but 1 to 2 μB too high where those are about 2 μB or less. Plain r²SCAN also gives moments, small or large, to many metals that have no magnetic order."], "caution": "Some of these results are doubtful; see the notes after them.", "structure": {"cell": {"a": 3.104, "c": 16.574}, "sites": [["V", "1a", 0, 0, 0], ["Rh", "1d", 0.5, 0.5, 0.5], ["Rh", "2h", 0.5, 0.5, 0.0853], ["Rh", "2h", 0.5, 0.5, 0.2944], ["In", "2g", 0, 0, 0.1925], ["In", "2g", 0, 0, 0.3976]], "relaxed_in": "r²SCAN", "starting_structure": "a calculated one from the Alexandria database"}, "values": {"magnetic_order": "antiferromagnetic", "kind_of_order_is_decided_in_this_method": true, "net_moment_μB_per_formula_unit": 0.0, "site_moments_μB": {"V": [1.25, -1.25]}, "list_of_orders": [{"order": "the ground state's order (spins opposed in half of the V–V pairs at 3.10 Å, all at 4.39 Å and none at 16.56 Å)", "energy_meV_per_magnetic_atom": -8.6}, {"order": "spins opposed in half of the V–V pairs at 3.10 Å, all at 4.39 Å and all at 16.56 Å", "energy_meV_per_magnetic_atom": -7.5}, {"order": "spins opposed in half of the V–V pairs at 3.10 Å, all at 4.39 Å and half at 16.56 Å", "energy_meV_per_magnetic_atom": -5.2}, {"order": "spins opposed in none of the V–V pairs at 3.10 Å, none at 4.39 Å and all at 16.56 Å", "energy_meV_per_magnetic_atom": -0.4}, {"order": "parallel spins", "energy_meV_per_magnetic_atom": 0}, {"order": "spins opposed in all of the V–V pairs at 3.10 Å, none at 4.39 Å and all at 16.56 Å", "energy_meV_per_magnetic_atom": 15.9}]}, "ground_state": {"method": "r²SCAN", "program": "dft", "energy_above_hull_meV_per_atom": 25}, "notes_on_the_results": {"notes": ["By their coarse meshes of k-points, the list's energies can be several meV off.", "Spins are opposed in half of the V–V pairs at 3.10 Å and in all at 4.39 Å. The spins form alternating (100) layers, 3.1 Å apart.", "This is the lowest state found from ten collinear starts. The list's distances and energies, per V, are from rougher runs with fewer k-points, on the structure relaxed from parallel spins. With the two compared states relaxed and with the full k-points, this state lies 12.1 meV per V below parallel spins. The list leaves out further states, from +0.4 up.", "In its magnetic order, a distortion strains the crystal by up to 0.3%, which is averaged out in the structure that is given."]}}